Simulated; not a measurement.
{"formula": "CoIrF6", "space_group": "R-3", "property": "effective masses", "method": {"name": "r²SCAN+U without spin–orbit coupling or phonons, as the bare bands' conductivity masses, averaged over each edge's carriers at 300 K", "program": "The DFT code and BoltzTraP2 26.3.1"}, "notes": ["A carrier's mass is the harmonic mean over directions.", "The distance to the next band is the least at one k-point, among the states within 0.1 eV of the edge.", "The masses are averaged over magnetic domains.", "Spin–orbit coupling on its heavy atoms can change the masses markedly.", "The moments are held in their order, which a real crystal may have lost at 300 K. Another order, even of nearly the same energy, can halve or double a heavy mass.", "These masses can depend strongly on the U, and with the same U two codes differed by a quarter in one of our tests. Real carriers in such a crystal may hop as small polarons, which are left out.", "The remaining notes are on the crystal's structure and ground state.", "With spin–orbit coupling a gap in r²SCAN+U is usually too narrow, so it needn't be nearer the real one than the gap without.", "The magnetic orders were compared without spin–orbit coupling, which is strong on Ir, and can change which is lowest.", "r²SCAN+U can choose the wrong magnetic order, or give one to a crystal that really has none."], "caution": "Some of these results are doubtful; see the notes after them.", "values": {"electron_mass_mₑ": 16, "electron_masses_by_direction_mₑ": {"in the ab plane": 18, "along c": 14}, "electron_density_of_states_mass_mₑ": 18, "effective_density_of_conduction_states_at_300_K_per_cm3": 1.9e+21, "distance_to_the_next_conduction_band_of_its_spin_eV": 2.31, "hole_mass_mₑ": 16, "hole_masses_by_direction_mₑ": {"in the ab plane": 14, "along c": 22}, "hole_density_of_states_mass_mₑ": 17, "effective_density_of_valence_states_at_300_K_per_cm3": 1.8e+21, "distance_to_the_next_valence_band_of_its_spin_eV": 0.0}, "structure": {"cell": {"a": 5.02, "c": 13.694}, "sites": [["Co", "3a", 0, 0, 0], ["Ir", "3b", 0, 0, 0.5], ["F", "18f", -0.0098, 0.3477, 0.7512]], "relaxed_in": "r²SCAN+U (U = 2.3 eV on Co)", "starting_structure": "a calculated one from the Open Quantum Materials Database"}, "ground_state": {"method": "r²SCAN+U", "program": "dft", "energy_above_hull_meV_per_atom": 0, "magnetic_order": "antiferromagnetic"}, "notes_on_the_results": {"notes": ["The gap of these bands, 0.53 eV, is well under HSE06's, 1.92, but HSE06 can overstate the gaps of such compounds, so either may be the nearer.", "The real crystal may be a metal, without these band edges.", "The magnetic cell is twice as large as the crystal's primitive cell. That folds the bands, so the next band can be the same one, brought from another wavevector.", "The remaining notes are on the crystal's structure and ground state.", "In its magnetic order, a distortion strains the crystal by up to 1.2% and shifts atoms by up to 0.03 Å, which is averaged out in the structure that is given.", "The crystal has moments on Ir, which has no U, and in our tests on such compounds the gap in r²SCAN+U was typically a third of HSE06's."], "on_the_method": {"known_error": "We have no test on magnets or on bands as narrow as its electrons' and holes', whose masses depend strongly on the functional and the U, and whose real carriers often hop as small polarons."}}, "run_times": {"this_property": ["r²SCAN+U single point with band energies, 5 runs (16 atoms, 216 k-points, spin-polarised): from 20 s (bands at 1 k-point) to 53 s (bands at 141 k-points) on 16 vCPUs (AMD EPYC), summing to 3.5 min.", "BoltzTraP2, band interpolation and Boltzmann transport (16 atoms, 10 bands, 416 irreducible k-points): 8 s on 4 vCPUs (AMD EPYC).", "Together these used 56 vCPU-minutes."]}}